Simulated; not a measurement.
{"series": "Crystals in I4/mmm with 1+2 La, 2+4 N and 2 X in the primitive cell: Hall coefficients", "what_changes": "the element X, and at times its site or the structure's type", "about": "These values are gathered from the members' own records, and the series may have further members that aren't given here. A pair of members is compared in the methods that have both. The methods disagree on it if two put it in opposite orders, each by more than any stated margin, and it's otherwise too close to tell if one is within that margin. Signs are counted likewise. A percentage is null where the mean size is within the margin. Agreement between methods doesn't show that they're right.", "quantities": [{"quantity": "the mean weak-field Hall coefficient at 295 K, for equal mean free paths, in 1e-10 m³/C", "methods_and_checks": ["Plane-wave PAW DFT, on perfect crystals at zero pressure, some of which may really be disordered, or stable only at another pressure or temperature. The main method is r²SCAN. Every method takes the main one's 0 K lattice. The transport is semiclassical, and the scattering isn't calculated: all states are assumed to have equal paths. The mean is a third of the Hall tensor's trace, and is negative for electrons. Our Hall coefficients missed their lab check, which was fixed beforehand for equal paths. In 15 nonmagnetic compounds at room temperature, two of them silicides and none an aluminide, the main method's differed from the measured ones by a median 59%, with one sign wrong, and 5 of 14 elements' signs were wrong too. For equal times the compounds' differed by 57%, with no sign wrong. With the phonons' own scattering they differed by 39%, with no sign wrong, in the 14 that gave a value. Most of the measurements are of films or were read off figures, and three doubtful ones were left out. Other studies of three of our worst misses, which we looked for only afterwards, differ from those used by up to tenfold and lie nearer to ours, so these figures may overstate our errors up to twofold."], "members": [{"member": "La3V2N6 (I4/mmm)", "note": "In r²SCAN its ρλ differs 9.7-fold between directions, so a polycrystal's Hall coefficient can lie far from this mean. In HSE06 it conducts so poorly in some direction that the Hall components with the current or the Hall voltage along it, and so their mean, may be numerically unsure.", "r²SCAN": -15.4, "PBEsol": -13.6, "LAK": -15.6, "HSE06": -7.55, "r²SCAN with spin–orbit coupling": -14.8}, {"member": "La3Nb2N6 (I4/mmm)", "note": "In r²SCAN its ρλ differs 21-fold between directions, so a polycrystal's Hall coefficient can lie far from this mean. In r²SCAN, LAK, HSE06 and r²SCAN with spin–orbit coupling it conducts so poorly in some direction that the Hall components with the current or the Hall voltage along it, and so their mean, may be numerically unsure.", "r²SCAN": -18.6, "PBEsol": -17.4, "LAK": -16.7, "HSE06": -7.85, "r²SCAN with spin–orbit coupling": -18.0}, {"member": "La3Ta2N6 (I4/mmm)", "note": "In r²SCAN its ρλ differs 24-fold between directions, so a polycrystal's Hall coefficient can lie far from this mean. In r²SCAN, LAK, HSE06 and r²SCAN with spin–orbit coupling it conducts so poorly in some direction that the Hall components with the current or the Hall voltage along it, and so their mean, may be numerically unsure.", "r²SCAN": -25.0, "PBEsol": -22.7, "LAK": -25.0, "HSE06": -9.46, "r²SCAN with spin–orbit coupling": -22.2}], "agreement": {"margin": 0.05, "all methods": {"on_each_member's_sign": {"agree": 3, "disagree": 0}, "on_each_pair's_order": {"agree": 3, "disagree": 0}}, "PBEsol against r²SCAN": {"on_each_member's_sign": {"agree": 3, "disagree": 0}, "on_each_pair's_order": {"agree": 3, "disagree": 0}, "mean_difference": 1.77, "mean_absolute_difference_as_percent_of_the_mean_size": 9.0, "mean_absolute_difference_in_changes_between_members_as_percent_of_their_mean_size": 11.5}, "LAK against r²SCAN": {"on_each_member's_sign": {"agree": 3, "disagree": 0}, "on_each_pair's_order": {"agree": 3, "disagree": 0}, "mean_difference": 0.567, "mean_absolute_difference_as_percent_of_the_mean_size": 3.6, "mean_absolute_difference_in_changes_between_members_as_percent_of_their_mean_size": 21.9}, "HSE06 against r²SCAN": {"on_each_member's_sign": {"agree": 3, "disagree": 0}, "on_each_pair's_order": {"agree": 3, "disagree": 0}, "mean_difference": 11.4, "mean_absolute_difference_as_percent_of_the_mean_size": 57.9, "mean_absolute_difference_in_changes_between_members_as_percent_of_their_mean_size": 80.1}, "r²SCAN with spin–orbit coupling against r²SCAN": {"on_each_member's_sign": {"agree": 3, "disagree": 0}, "on_each_pair's_order": {"agree": 3, "disagree": 0}, "mean_difference": 1.33, "mean_absolute_difference_as_percent_of_the_mean_size": 6.8, "mean_absolute_difference_in_changes_between_members_as_percent_of_their_mean_size": 22.9}}}, {"quantity": "the mean weak-field Hall coefficient at 295 K, for equal relaxation times, in 1e-10 m³/C", "methods_and_checks": ["Plane-wave PAW DFT, on perfect crystals at zero pressure, some of which may really be disordered, or stable only at another pressure or temperature. The main method is r²SCAN. Every method takes the main one's 0 K lattice. The transport is semiclassical, and the scattering isn't calculated: all states are assumed to have equal times. The mean is a third of the Hall tensor's trace, and is negative for electrons. Our Hall coefficients missed their lab check, which was fixed beforehand for equal paths. In 15 nonmagnetic compounds at room temperature, two of them silicides and none an aluminide, the main method's differed from the measured ones by a median 59%, with one sign wrong, and 5 of 14 elements' signs were wrong too. For equal times the compounds' differed by 57%, with no sign wrong. With the phonons' own scattering they differed by 39%, with no sign wrong, in the 14 that gave a value. Most of the measurements are of films or were read off figures, and three doubtful ones were left out. Other studies of three of our worst misses, which we looked for only afterwards, differ from those used by up to tenfold and lie nearer to ours, so these figures may overstate our errors up to twofold."], "members": [{"member": "La3V2N6 (I4/mmm)", "note": "In r²SCAN its ρλ differs 9.7-fold between directions, so a polycrystal's Hall coefficient can lie far from this mean. In HSE06 it conducts so poorly in some direction that the Hall components with the current or the Hall voltage along it, and so their mean, may be numerically unsure.", "r²SCAN": -6.69, "PBEsol": -6.94, "LAK": -6.31, "HSE06": -6.0, "r²SCAN with spin–orbit coupling": -6.81}, {"member": "La3Nb2N6 (I4/mmm)", "note": "In r²SCAN its ρλ differs 21-fold between directions, so a polycrystal's Hall coefficient can lie far from this mean. In r²SCAN, LAK, HSE06 and r²SCAN with spin–orbit coupling it conducts so poorly in some direction that the Hall components with the current or the Hall voltage along it, and so their mean, may be numerically unsure.", "r²SCAN": -7.15, "PBEsol": -7.34, "LAK": -7.37, "HSE06": -9.63, "r²SCAN with spin–orbit coupling": -7.71}, {"member": "La3Ta2N6 (I4/mmm)", "note": "In r²SCAN its ρλ differs 24-fold between directions, so a polycrystal's Hall coefficient can lie far from this mean. In r²SCAN, LAK, HSE06 and r²SCAN with spin–orbit coupling it conducts so poorly in some direction that the Hall components with the current or the Hall voltage along it, and so their mean, may be numerically unsure.", "r²SCAN": -8.75, "PBEsol": -8.42, "LAK": -10.5, "HSE06": -12.8, "r²SCAN with spin–orbit coupling": -11.4}], "agreement": {"margin": 0.05, "all methods": {"on_each_member's_sign": {"agree": 3, "disagree": 0}, "on_each_pair's_order": {"agree": 3, "disagree": 0}}, "PBEsol against r²SCAN": {"on_each_member's_sign": {"agree": 3, "disagree": 0}, "on_each_pair's_order": {"agree": 3, "disagree": 0}, "mean_difference": -0.0367, "mean_absolute_difference_as_percent_of_the_mean_size": 3.4, "mean_absolute_difference_in_changes_between_members_as_percent_of_their_mean_size": 28.2}, "LAK against r²SCAN": {"on_each_member's_sign": {"agree": 3, "disagree": 0}, "on_each_pair's_order": {"agree": 3, "disagree": 0}, "mean_difference": -0.53, "mean_absolute_difference_as_percent_of_the_mean_size": 10.4, "mean_absolute_difference_in_changes_between_members_as_percent_of_their_mean_size": 103.4}, "HSE06 against r²SCAN": {"on_each_member's_sign": {"agree": 3, "disagree": 0}, "on_each_pair's_order": {"agree": 3, "disagree": 0}, "mean_difference": -1.95, "mean_absolute_difference_as_percent_of_the_mean_size": 32.0, "mean_absolute_difference_in_changes_between_members_as_percent_of_their_mean_size": 230.1}, "r²SCAN with spin–orbit coupling against r²SCAN": {"on_each_member's_sign": {"agree": 3, "disagree": 0}, "on_each_pair's_order": {"agree": 3, "disagree": 0}, "mean_difference": -1.11, "mean_absolute_difference_as_percent_of_the_mean_size": 14.7, "mean_absolute_difference_in_changes_between_members_as_percent_of_their_mean_size": 122.8}}}, {"quantity": "the transverse magnetoresistance at 295 K, in 10 T and for a path of 10 nm, in %", "methods_and_checks": ["Plane-wave PAW DFT, on perfect crystals at zero pressure, some of which may really be disordered, or stable only at another pressure or temperature. The main method is r²SCAN. Every method takes the main one's 0 K lattice. The transport is semiclassical, and the scattering isn't calculated: all states are assumed to have equal paths. It's a mean over three axes at right angles, and has no lab check."], "members": [{"member": "La3V2N6 (I4/mmm)", "r²SCAN": 1.3, "PBEsol": 1.5, "LAK": 1.1, "HSE06": 0.47, "r²SCAN with spin–orbit coupling": 1.2}, {"member": "La3Nb2N6 (I4/mmm)", "r²SCAN": 1.3, "PBEsol": 1.3, "LAK": 0.93, "HSE06": 0.47, "r²SCAN with spin–orbit coupling": 1.1}, {"member": "La3Ta2N6 (I4/mmm)", "r²SCAN": 1.3, "PBEsol": 1.4, "LAK": 1.1, "HSE06": 0.53, "r²SCAN with spin–orbit coupling": 1.1}], "agreement": {"margin": 0.01, "all methods": {"on_each_member's_sign": {"agree": 3, "disagree": 0}, "on_each_pair's_order": {"agree": 0, "disagree": 1, "too_close_to_tell": 2}}, "PBEsol against r²SCAN": {"on_each_member's_sign": {"agree": 3, "disagree": 0}, "on_each_pair's_order": {"agree": 0, "disagree": 0, "too_close_to_tell": 3}, "mean_difference": 0.1, "mean_absolute_difference_as_percent_of_the_mean_size": 7.7, "mean_absolute_difference_in_changes_between_members_as_percent_of_their_mean_size": null}, "LAK against r²SCAN": {"on_each_member's_sign": {"agree": 3, "disagree": 0}, "on_each_pair's_order": {"agree": 0, "disagree": 0, "too_close_to_tell": 3}, "mean_difference": -0.257, "mean_absolute_difference_as_percent_of_the_mean_size": 19.7, "mean_absolute_difference_in_changes_between_members_as_percent_of_their_mean_size": null}, "HSE06 against r²SCAN": {"on_each_member's_sign": {"agree": 3, "disagree": 0}, "on_each_pair's_order": {"agree": 0, "disagree": 0, "too_close_to_tell": 3}, "mean_difference": -0.81, "mean_absolute_difference_as_percent_of_the_mean_size": 62.3, "mean_absolute_difference_in_changes_between_members_as_percent_of_their_mean_size": null}, "r²SCAN with spin–orbit coupling against r²SCAN": {"on_each_member's_sign": {"agree": 3, "disagree": 0}, "on_each_pair's_order": {"agree": 0, "disagree": 0, "too_close_to_tell": 3}, "mean_difference": -0.167, "mean_absolute_difference_as_percent_of_the_mean_size": 12.8, "mean_absolute_difference_in_changes_between_members_as_percent_of_their_mean_size": null}}}]}